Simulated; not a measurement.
{"formula": "C7H10Al3FNO12P3", "space_group": "P-1", "property": "point defect", "of": {"defect": "N vacancy"}, "method": {"name": "r²SCAN+rVV10 supercell at one k-point, searched from several starting structures in PBEsol, corrected for its size, and set against HSE06's band edges", "program": "VASP 6.6.1, with our DFT code for the band edges and the permittivity, and pydefect 0.10.1 for the correction", "known_error": "Seven anion vacancies' levels were 0.6 eV from measured ones on average; formation energies were 0.5 eV off for Schottky and Frenkel pairs, nearly all in halides, and a like calculation of neutral oxygen vacancies was 0.8 eV off."}, "notes": ["Charges from +3 to −1 were calculated, in a supercell of 74 atoms whose images lie 9.1 Å apart. There, at one mean-value k-point, away from Γ, VASP relaxed 16 defect structures with PBEsol, and then, with r²SCAN+rVV10, the best at each charge that the defect held. A relaxation stops, often at its first step in the second functional, once it is predicted to gain under 4 meV more in the first or 8 meV in the second, and that gain is counted. One that runs out of steps may have up to 50 meV left. The size correction (after Kumagai and Oba) uses a static permittivity of 4.2 to 4.7 by axis.", "Only the nearest neighbours are listed, so longer bonds may be left out.", "The remaining notes are on the crystal's structure and ground state.", "The gap in r²SCAN+rVV10 is typically 20 to 30% too narrow, by our tests."], "caution": "Some of these results are doubtful; see the notes after them.", "structure": {"cell": {"a": 9.127, "b": 9.265, "c": 9.326, "alpha": 77.93, "beta": 88.15, "gamma": 87.01}, "sites": [["N", "2i", 0.1557, 0.1174, 0.2872], ["H", "2i", 0.0147, 0.7273, 0.7645], ["H", "2i", 0.0354, 0.0973, 0.1074], ["H", "2i", 0.0495, 0.8417, 0.3757], ["H", "2i", 0.0679, 0.1418, 0.7755], ["H", "2i", 0.0656, 0.425, 0.4084], ["H", "2i", 0.095, 0.0186, 0.6566], ["H", "2i", 0.1834, 0.9656, 0.1517], ["H", "2i", 0.2819, 0.3293, 0.5671], ["H", "2i", 0.3294, 0.9665, 0.345], ["H", "2i", 0.4169, 0.0999, 0.5338], ["Al", "2i", 0.1645, 0.6328, 0.0703], ["Al", "2i", 0.3696, 0.6039, 0.6609], ["Al", "2i", 0.4375, 0.1312, 0.9062], ["C", "2i", 0.0111, 0.0802, 0.7083], ["C", "2i", 0.0818, 0.2433, 0.3018], ["C", "2i", 0.0924, 0.0235, 0.1965], ["C", "2i", 0.127, 0.3241, 0.3993], ["C", "2i", 0.248, 0.2721, 0.4848], ["C", "2i", 0.2761, 0.0675, 0.3658], ["C", "2i", 0.3238, 0.1431, 0.4667], ["P", "2i", 0.189, 0.3909, 0.8957], ["P", "2i", 0.3496, 0.8316, 0.8609], ["P", "2i", 0.3827, 0.6418, 0.321], ["O", "2i", 0.0231, 0.3726, 0.8946], ["O", "2i", 0.1951, 0.7818, 0.9244], ["O", "2i", 0.224, 0.4665, 0.0219], ["O", "2i", 0.2299, 0.4936, 0.7486], ["O", "2i", 0.2452, 0.6561, 0.2286], ["O", "2i", 0.2668, 0.2417, 0.9128], ["O", "2i", 0.3257, 0.6485, 0.4764], ["O", "2i", 0.3488, 0.9985, 0.8131], ["O", "2i", 0.3754, 0.7668, 0.7218], ["O", "2i", 0.46, 0.4904, 0.3219], ["O", "2i", 0.4623, 0.7653, 0.9767], ["O", "2i", 0.4871, 0.7647, 0.2691], ["F", "2i", 0.3957, 0.9993, 0.0807]], "relaxed_in": "r²SCAN+rVV10", "starting_structure": "a measured one from the Crystallography Open Database"}, "values": {"stable_charges": null, "transition_levels": null, "formation_energy_with_fermi_level_at_valence_band_top_eV": null, "formation_energy_with_fermi_level_in_mid_gap_eV": null}, "ground_state": {"method": "r²SCAN+rVV10", "program": "our DFT code", "energy_above_hull_meV_per_atom": 82, "magnetic_order": "none"}, "notes_on_the_results": {"notes": ["The band edges are HSE06's, by our DFT code, 5.2 eV apart. Aligned by the mean electrostatic potential, HSE06's valence-band top lies 0.84 eV below r²SCAN+rVV10's, and its conduction-band bottom 0.41 eV above r²SCAN+rVV10's, whose gap is 3.93 eV with the supercell's settings. Unless it is said below, a deep level stays put while those edges move, so its depth changes by that edge's shift.", "The defect's levels aren't settled, since at a charge of +3 the whole cell rearranged. Started from the same rearrangement, the perfect supercell gains nothing that matters in PBEsol, so the rearrangement is the defect's own, and reaches too far for this cell.", "The study goes on without counting those runs of the defect, so none of the numbers below is settled. That leaves no calculated state at a charge of +3, though one there may be stable. It may lie far lower, so any formation energy below may be far too high, and any charge beyond those that were calculated is a guess. As the Fermi level rises through the gap, the defect's charge goes from +2 to 0, then −1. (+2/0) lies 0.67 eV above the valence-band top and 4.52 eV below the conduction-band bottom. It takes more than one electron at once (negative U), and there the charge +1 lies 0.11 eV higher. (0/−1) lies 2.83 eV above the valence-band top and 2.35 eV below the conduction-band bottom.", "At a charge of 0, with one unpaired electron and 78% of the atoms' spin on two C, one H atom nearby moves 2.4 Å, and then has 1 C at 1.10 Å, while 3 other H atoms move 1.3 to 2.0 Å, and 3 atoms have between them formed 2 C–C bonds of 1.49 to 1.55 Å. At a charge of +2, with one unpaired electron and 65% of the atoms' spin on two C, one H atom nearby moves 1.4 Å away from the site, and then has 1 O at 1.01 Å, while 5 other H atoms move 0.8 to 1.3 Å, and 6 atoms have between them formed 1 H–O bond of 1.01 Å, 1 C–C bond of 1.41 Å and 1 C–O bond of 1.50 Å. At a charge of −1, one H atom nearby moves 2.4 Å, and then has 1 C at 1.11 Å, while 4 other H atoms move 1.2 to 2.0 Å, and 3 atoms have between them formed 2 C–C bonds of 1.50 to 1.54 Å.", "Formation energy, not settled: 1.51 eV with the Fermi level in mid-gap (0.18 eV at the valence-band top and −0.84 eV at the conduction-band bottom), with a chemical potential, counted from the element at 0 K, of −1.25 eV for N, in equilibrium with elemental C, solid CH₄ from the Materials Project, solid AlPO₄ from the Materials Project, solid NH₄AlF₄ from the Materials Project, solid (NH₄)₃Al₂(PO₄)₃ from the Materials Project and solid Al(H₂PO₄)₂F from the Materials Project. By these energies the crystal can't form from F₂, H₂, N₂ and O₂ at 1000 K and 1 bar (−1.09 eV for F, −0.71 eV for H, −1.03 eV for N and −1.10 eV for O), so, of the growths that its competing phases allow, the one that needs the least of those gases is taken, whether or not it is the best. Under the conditions that favour it least, it costs 0.22 eV more. Where the energy is below zero, the defect would form until it had moved the Fermi level. These energies put the crystal 82 meV per atom above its competing phases of other formulas, so it is taken as level with them, which narrows the chemical potentials' range or fixes them.", "At a charge of −1 the defect can capture a hole from the valence-band top, which frees 2.83 eV. Its luminescence isn't settled, since its levels aren't, so these numbers are only for information. The atoms then move, by 0.8 amu^½ Å in mass-weighted distance, and give 0.65 eV to phonons, so the emission peaks at 2.18 eV. Of that relaxation, 0.40 eV is the correction for the cell's size, mostly for the ions' polarisation beyond it. The motion and its forces are only those within the cell. By the forces that set off that motion, the phonons' mean energy is 143 meV, and so the Huang–Rhys factor is 4.5. That makes the band 0.72 eV wide at half its height in the cold, and 0.72 eV at 300 K. The two states' parabolas cross 1.8 eV up, which is the classical barrier to capture without light. Any error in HSE06's gap passes into these energies.", "At a charge of +3 at least one starting structure didn't settle, or rearranged the whole cell, and is left out.", "These further numbers aren't settled. A state at a charge of +3 isn't counted, since the whole cell rearranged. If it is counted, then by r²SCAN+rVV10's own states, at +3, +2, +1, 0 and −1, (+3/+2) lies 0.18 eV above the valence-band top."]}, "run_times": {"this_property": ["Our DFT code, r²SCAN single point, 2 runs (74 atoms): 9 s (18 k-points) and 24 s (60 k-points) on 16 vCPUs (AMD EPYC).", "Our DFT code, r²SCAN single point with band energies, 3 runs (74 atoms): from 19 s (36 k-points, bands at 4 k-points) to 49 s (18 k-points, bands at 69 k-points) on 16 vCPUs (AMD EPYC), summing to 99 s.", "Our DFT code, HSE06 single point with band energies (74 atoms, 8 k-points, bands at 2 k-points): 6.3 min on 32 vCPUs (Intel Xeon).", "Our DFT code, r²SCAN DFPT Γ-point phonons, permittivity and Born charges with their ground state (74 atoms, 18 k-points, further k-points of its own for the field's response): 4.2 min on 16 vCPUs (AMD EPYC).", "pydefect, finite-size charge corrections, 18 runs: 2 to 4 s each on 4 vCPUs, summing to 43 s.", "Its runs, timed or not, include those on the perfect crystal, and any on an element, but not those behind its hull of competing phases."]}}